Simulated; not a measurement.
{"formula": "Y6TcO12", "space_group": "R-3", "property": "band gap", "method": {"name": "HSE06, without phonons or spin–orbit coupling", "program": "dft", "known_error": "In our one test on a magnet of a 4d or 5d metal HSE06's gap was about 2 eV wider than the measured one, and in 44 magnetic insulators of 3d metals it missed by 0.7 eV on average."}, "notes": ["An atomic sphere holds only a third to three quarters of a 4d or 5d ion's spin.", "Coordinates of k are in the reciprocal axes of the conventional cell.", "The remaining notes are on the crystal's structure and ground state.", "r²SCAN can choose the wrong magnetic order, or give one to a crystal that really has none."], "caution": "Some of these results are doubtful; see the notes after them.", "values": {"band_gap_eV": 1.64, "gap_type": "direct", "valence_top_at": "zone-boundary point k = (0.5, 0, 0.5)", "conduction_bottom_at": "zone-boundary point k = (0.5, 0, 0.5)", "least_direct_gap_eV": 1.64, "sizes_of_the_largest_moments_within_atomic_spheres_μB": {"Tc": 0.57}}, "structure": {"cell": {"a": 9.744, "c": 9.316}, "sites": [["Y", "18f", 0.0428, 0.2549, 0.6445], ["Tc", "3a", 0, 0, 0], ["O", "18f", 0.0325, 0.2239, 0.4007], ["O", "18f", 0.0392, 0.1839, 0.8893]], "relaxed_in": "r²SCAN", "starting_structure": "a calculated one from the Open Quantum Materials Database"}, "ground_state": {"method": "r²SCAN", "program": "dft", "energy_above_hull_meV_per_atom": 6, "band_gap_eV": 0.36, "magnetic_order": "ferromagnetic", "kind_of_order_is_decided_in_this_method": false}, "notes_on_the_results": {"notes": ["Both edges belong to the majority spin.", "HSE06 can hold up moments and open a false gap in a compound of a 4d or 5d metal that is really a metal, as many ruthenates and molybdates are.", "The remaining notes are on the crystal's structure and ground state.", "The magnetic order is undecided, since the lowest states are too close to rank with confidence.", "The gap depends on the order: in r²SCAN and on the same k-points, another state, with opposed spins and no net moment, has a gap that is 0.11 eV wider."]}, "run_times": {"this_property": ["HSE06 single point with band energies (19 atoms, 54 k-points, bands at 3 k-points, spin-polarised): 38 s on 16 vCPUs (AMD EPYC)."]}}